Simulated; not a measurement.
{"material": "amorphous Si₈₂Al₁₈ oxynitride with 73% N", "family": "silicate glasses and oxynitrides", "design": {"base": "Si", "second": "Al", "second_percent": 18, "third": null, "third_percent": 0, "fourth": null, "fourth_percent": 0, "nitrogen": 73}, "nominal_atomic_percent": {"Al": 7.5, "N": 42.57, "O": 15.75, "Si": 34.18}, "method": "One cell of this glass, which learned potentials quenched from the melt and DFT then relaxed. One cell's values scatter about the glass's. Springs kept the hot anions from pairing. So fast a quench leaves more disorder than a real glass has, and the composition may really crystallise or unmix. VASP then calculated the cells in r²SCAN+rVV10 at one k-point, without spin. A cell counts as relaxed if no force is over 0.15 eV/Å. A learned potential proposes how the ions follow a strain or a field, and directions in which it slides are pinned. That can leave one cell's modulus a fifth too high. The moduli are Voigt's averages, an upper bound. Neighbours are counted within 1.32 times the cation's usual distance to its three nearest anions, and their means are over the cations. The mean bond length averages each kind of bond's median. The formation energy is from the elements' crystals and molecules, whose runs had their own cutoff and k-meshes, with no correction. The electrons' responses are plain r²SCAN's. The spectrum is of independent electrons on a finer mesh, with the empty bands raised by HSE06's shift. Tauc's line is fitted where α is 30,000 to 200,000 per cm, and no gap is given where it ends well below the cells' lowest transitions. The index is at 633 nm, from ε∞ in a finite field, with that spectrum's dispersion.", "check_against_measurements": {"summary": "Against measurements on dense films and bulk glasses of oxides and oxynitrides, this method's mean error, and its root-mean-square error in a change, were: density 1% low and 5% (45 cases); Young's modulus 18% low and 21% (29 cases); index 1% high and 3% (34 cases); dielectric constant κ 3% low and 37% (76 cases); Tauc gap 13% low and 23% (31 cases, and 1 with no value). Over amorphous materials of all sorts, they were 1% high and 2% for 50 bond lengths, and 1% high and 13% for 53 coordination numbers. No formation energy or thermal conductivity was compared.", "properties": {"density": {"bar": "met", "least_change_taken_as_resolved": "12%"}, "Young's modulus": {"bar": "missed, with an error in a change of 21% (23% among films), against a bar of 11% and 64% for predicting no change", "least_change_taken_as_resolved": "26%"}, "refractive index": {"bar": "missed, with an error in a change of 4.1% among films, against a bar of 3.5% and 19% for predicting no change", "least_change_taken_as_resolved": "7%"}, "dielectric constant κ": {"bar": "missed, with an error in a change of 37% (45% among films), against a bar of 15% and 90% for predicting no change", "least_change_taken_as_resolved": "45%"}, "Tauc gap": {"bar": "missed, with an error in a change of 23%, against a bar of 9% and 39% for predicting no change", "least_change_taken_as_resolved": "26%"}, "mean bond length": {"bar": "missed, with an error in a change of 2.7% among films, against a bar of 2% and 22% for predicting no change", "least_change_taken_as_resolved": "4%"}, "mean coordination number": {"bar": "missed, with an error in a change of 13% (15% among films), against a bar of 10% and 69% for predicting no change", "least_change_taken_as_resolved": "17%"}}}, "atoms_in_the_cell": {"Al": 7, "N": 43, "O": 16, "Si": 35}, "density_g_per_cm3": 2.935, "youngs_modulus_gpa": 182.064, "mean_coordination": 4.024, "mean_bond_length_angstrom": 1.737, "formation_energy_ev_per_atom": -1.547, "bulk_modulus_gpa": 119.82, "shear_modulus_gpa": 73.015, "failures": [], "structure_from_the_learned_potential": {"cubic_cell_side_angstrom": 10.494, "positions_angstrom": {"Al": [[9.444, 8.614, 3.477], [7.558, 1.312, 1.85], [9.642, 2.885, 4.064], [1.461, 9.435, 3.971], [7.21, 6.942, 10.459], [4.673, 2.327, 1.524], [5.636, 6.798, 2.708]], "N": [[10.47, 0.518, 0.343], [5.092, 9.568, 9.935], [4.274, 1.99, 5.278], [7.221, 5.226, 0.717], [3.695, 0.94, 1.001], [2.793, 0.16, 3.655], [8.794, 7.147, 6.682], [2.785, 7.965, 5.914], [9.456, 6.193, 10.485], [1.92, 7.649, 3.49], [0.898, 3.552, 4.027], [0.13, 8.463, 5.047], [1.073, 4.894, 9.023], [8.806, 9.926, 6.667], [4.822, 1.653, 9.038], [6.45, 2.6, 1.33], [5.834, 3.753, 4.62], [7.986, 9.524, 4.07], [6.944, 1.049, 4.842], [3.689, 8.79, 1.667], [6.692, 5.401, 6.651], [5.662, 7.943, 6.686], [6.621, 2.579, 7.028], [9.847, 1.48, 5.355], [9.119, 1.742, 2.67], [3.926, 6.143, 2.013], [6.377, 7.771, 1.336], [6.227, 3.973, 9.106], [2.089, 0.219, 6.25], [9.726, 3.688, 10.41], [0.7, 5.759, 5.814], [7.038, 6.039, 3.667], [1.328, 3.062, 6.697], [8.751, 4.669, 4.933], [6.712, 7.56, 8.827], [3.583, 3.341, 2.822], [0.081, 0.967, 8.098], [9.639, 6.906, 2.772], [8.937, 4.632, 7.789], [5.575, 10.352, 2.521], [1.77, 4.303, 1.348], [1.723, 2.537, 9.59], [4.435, 3.876, 0.32]], "O": [[3.105, 4.573, 5.173], [2.378, 0.049, 9.382], [9.615, 8.58, 1.009], [3.731, 9.124, 7.917], [3.502, 3.977, 8.114], [4.769, 9.879, 5.2], [9.105, 4.414, 2.443], [7.878, 1.241, 8.773], [1.296, 1.796, 2.105], [6.095, 10.294, 7.636], [4.936, 7.621, 4.081], [0.754, 8.645, 7.555], [9.051, 9.451, 9.146], [1.449, 7.181, 0.985], [0.129, 9.982, 2.906], [7.865, 10.444, 0.843]], "Si": [[7.01, 7.047, 7.21], [7.174, 4.108, 7.687], [3.452, 4.666, 1.497], [8.679, 5.691, 3.411], [8.824, 4.752, 0.881], [6.264, 3.942, 0.337], [10.441, 0.92, 2.028], [1.037, 0.969, 9.545], [6.36, 10.119, 4.029], [6.325, 1.282, 8.207], [2.746, 7.415, 2.051], [5.986, 2.268, 5.499], [6.905, 5.013, 4.994], [4.143, 3.524, 4.472], [4.498, 8.161, 5.504], [9.462, 5.568, 6.32], [10.333, 7.141, 1.177], [1.503, 4.247, 5.434], [3.452, 0.515, 5.163], [5.452, 8.856, 8.275], [3.94, 0.365, 9.897], [1.796, 3.193, 2.681], [9.848, 8.546, 6.589], [3.763, 10.357, 2.31], [2.304, 9.124, 7.129], [9.873, 4.987, 9.173], [1.431, 7.224, 5.05], [5.333, 9.008, 1.032], [4.602, 3.353, 9.115], [9.196, 9.882, 0.184], [0.678, 1.412, 6.528], [8.524, 0.331, 5.214], [0.965, 3.796, 10.446], [9.017, 0.243, 8.143], [1.904, 3.601, 8.219]]}}, "structure_relaxed_by_dft": {"cubic_cell_side_angstrom": 10.473, "positions_angstrom": {"Al": [[9.418, 8.599, 3.445], [7.503, 1.29, 1.882], [9.614, 2.884, 4.054], [1.446, 9.411, 3.933], [7.237, 6.929, 10.449], [4.64, 2.331, 1.508], [5.633, 6.787, 2.699]], "N": [[10.436, 0.527, 0.34], [5.098, 9.554, 9.919], [4.264, 1.981, 5.256], [7.194, 5.218, 0.74], [3.672, 0.942, 0.994], [2.781, 0.152, 3.65], [8.785, 7.129, 6.672], [2.784, 7.942, 5.912], [9.406, 6.191, 10.454], [1.912, 7.627, 3.469], [0.895, 3.553, 4.021], [0.137, 8.454, 5.031], [1.068, 4.891, 8.994], [8.789, 9.907, 6.656], [4.802, 1.648, 9.003], [6.414, 2.589, 1.342], [5.827, 3.745, 4.609], [7.964, 9.494, 4.065], [6.922, 1.043, 4.826], [3.688, 8.769, 1.653], [6.668, 5.392, 6.64], [5.67, 7.936, 6.672], [6.607, 2.574, 7.016], [9.822, 1.483, 5.346], [9.075, 1.75, 2.667], [3.932, 6.132, 1.992], [6.397, 7.763, 1.345], [6.222, 3.966, 9.094], [2.094, 0.221, 6.259], [9.702, 3.677, 10.382], [0.703, 5.749, 5.803], [7.027, 6.027, 3.661], [1.329, 3.057, 6.681], [8.736, 4.657, 4.927], [6.71, 7.541, 8.818], [3.575, 3.337, 2.81], [0.083, 0.962, 8.081], [9.626, 6.886, 2.771], [8.918, 4.62, 7.769], [5.564, 10.319, 2.513], [1.759, 4.304, 1.343], [1.733, 2.532, 9.566], [4.418, 3.871, 0.306]], "O": [[3.109, 4.577, 5.159], [2.367, 0.028, 9.36], [9.6, 8.568, 1.025], [3.739, 9.095, 7.907], [3.503, 3.983, 8.084], [4.772, 9.85, 5.168], [9.101, 4.403, 2.439], [7.866, 1.244, 8.77], [1.281, 1.8, 2.097], [6.092, 10.276, 7.61], [4.907, 7.571, 4.081], [0.755, 8.622, 7.545], [9.029, 9.424, 9.131], [1.448, 7.155, 0.966], [0.113, 9.979, 2.897], [7.839, 10.418, 0.859]], "Si": [[7.007, 7.035, 7.202], [7.161, 4.099, 7.675], [3.438, 4.663, 1.481], [8.665, 5.676, 3.407], [8.795, 4.727, 0.879], [6.249, 3.931, 0.346], [10.395, 0.939, 2.021], [1.034, 0.967, 9.526], [6.335, 10.084, 4.032], [6.315, 1.28, 8.192], [2.746, 7.397, 2.034], [5.974, 2.261, 5.489], [6.891, 5.008, 4.989], [4.139, 3.519, 4.46], [4.492, 8.128, 5.503], [9.451, 5.556, 6.309], [10.307, 7.119, 1.174], [1.506, 4.243, 5.423], [3.439, 0.506, 5.156], [5.459, 8.839, 8.267], [3.931, 0.361, 9.872], [1.786, 3.196, 2.674], [9.83, 8.531, 6.573], [3.747, 10.334, 2.299], [2.308, 9.103, 7.127], [9.851, 4.982, 9.152], [1.433, 7.212, 5.039], [5.353, 8.996, 1.036], [4.596, 3.35, 9.085], [9.168, 9.863, 0.189], [0.676, 1.407, 6.512], [8.503, 0.327, 5.204], [0.962, 3.785, 10.42], [9.0, 0.243, 8.13], [1.906, 3.605, 8.198]]}}, "run_times": ["melt and quench on the learned potential PET-MAD-S 1.6 (with VASP's single points, to correct its pressure), 6 runs (101 to 103 atoms): 4,833 to 8,122 s each on 4 vCPUs (AMD EPYC).", "r²SCAN+rVV10 relaxation in VASP, 6 runs (101 to 103 atoms): 198 to 367 s each on 16 vCPUs (AMD EPYC, Intel Xeon).", "r²SCAN response to a field in VASP, 4 runs (101 to 103 atoms): 433 to 1,131 s each on 16 vCPUs (AMD EPYC, Intel Xeon).", "r²SCAN+rVV10 force constants in VASP, 4 runs (101 to 103 atoms): 689 to 1,226 s each on 16 vCPUs (AMD EPYC).", "r²SCAN+rVV10 elastic constants in VASP, 6 runs (101 to 103 atoms): 471 to 1,103 s each on 16 vCPUs (AMD EPYC, Intel Xeon).", "HSE06 levels in VASP, 4 runs (101 to 103 atoms): 82 to 109 s each on 16 vCPUs (AMD EPYC, Intel Xeon).", "r²SCAN optical spectrum in VASP, 4 runs (101 to 103 atoms): 310 to 674 s each on 16 vCPUs (AMD EPYC, Intel Xeon)."]}